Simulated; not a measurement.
{"formula": "Pd6AgZn5", "space_group": "Immm", "property": "plasma frequency and Fermi velocity", "method": {"name": "r²SCAN", "program": "The DFT code and BoltzTraP2 26.3.1", "known_error": "In our tests on 28 metals, its plasma frequencies missed the measured ones by 13% in the median and were mostly too high, most of all in the magnets Fe and FeSn, at 1.7 and 2.6 times the measured."}, "notes": ["BoltzTraP2 interpolated the bands from 1455 irreducible k-points. The sums over the Fermi surface are at 300 K, without spin–orbit coupling. The plasma frequency is Drude's, unscreened. All electrons are taken to have one mean free path λ, which isn't calculated. Correlations that make electrons heavier are left out."], "values": {"plasma_frequency_eV": 6.35, "rms_fermi_velocity_1e5_m_per_s": 10.5, "resistivity_times_mean_free_path_1e-16_ohm_m2": 13.3, "lowest_plasma_frequency_eV": 5.37, "highest_plasma_frequency_eV": 7.62, "resistivity_times_mean_free_path_along_best_axis_1e-16_ohm_m2": 9.36, "resistivity_times_mean_free_path_along_worst_axis_1e-16_ohm_m2": 17.7}, "structure": {"cell": {"a": 4.134, "b": 6.739, "c": 12.303}, "sites": [["Pd", "4g", 0, 0.2712, 0], ["Pd", "8l", 0, 0.2366, 0.3293], ["Ag", "2b", 0, 0.5, 0.5], ["Zn", "2c", 0.5, 0.5, 0], ["Zn", "4i", 0, 0, 0.1581], ["Zn", "4j", 0.5, 0, 0.3278]], "relaxed_in": "r²SCAN", "starting_structure": "a calculated one from the Alexandria database"}, "ground_state": {"method": "r²SCAN", "program": "dft", "energy_above_hull_meV_per_atom": 6, "magnetic_order": "none"}, "notes_on_the_results": {"notes": ["The plasma frequency is 7.62 eV along b, 5.85 along c and 5.37 along a, with a root mean square of 6.35. On their own k-mesh, these sums have 0.20 states per eV and atom at the Fermi level.", "The resistivity times λ is 9.36 × 10⁻¹⁶ Ω m² along b, 16.2 along c and 17.7 along a, with a harmonic mean of 13.3."]}, "run_times": {"this_property": ["r²SCAN single point with band energies, 8 runs (12 atoms, 300 k-points): from 13 s (bands at 93 k-points) to 30 s (bands at 727 k-points) on 16 vCPUs (AMD EPYC), summing to 3.1 min.", "BoltzTraP2, band interpolation and Boltzmann transport, 4 runs (12 atoms, 6 bands): from 14 s (93 irreducible k-points) to 25 s (1,455 irreducible k-points) on 4 vCPUs (AMD EPYC), summing to 73 s.", "Together these used 55 vCPU-minutes."]}}